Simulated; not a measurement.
{"formula": "KTaO3", "space_group": "Pm-3m", "property": "the elastic constants, and the bulk, shear and Young's moduli, in a hybrid", "method": {"name": "small strains in a hybrid, starting from the crystal as relaxed in r²SCAN0", "program": "dft", "run_in": "r²SCAN0", "as_run": ["The DFT code strained the relaxed crystal in r²SCAN0. Its stresses are corrected for a coarse k-mesh by runs of r²SCAN."], "in_general": "The crystal is strained slightly along each independent direction, in the hybrid that relaxed it and its own magnetic order. Each cell's atoms are relaxed on a coarse k-mesh, and r²SCAN's change of stress on a fine one corrects for that, except in a magnetic or correlated insulator, or where a strain nearly closes r²SCAN's gap. The moduli are Hill's means at 0 K. The DFT code relaxes the crystal and each strained cell's atoms, and gives the stresses. Our own scripts combine them and fit the constants."}, "notes": ["The DFT code strained the relaxed crystal in r²SCAN0. Its stresses are corrected for a coarse k-mesh by runs of r²SCAN."], "structure": {"cell": {"a": 3.968}, "sites": [["K", "1a", 0, 0, 0], ["Ta", "1b", 0.5, 0.5, 0.5], ["O", "3c", 0, 0.5, 0.5]], "relaxed_in": "r²SCAN0", "starting_structure": "a measured one from the Crystallography Open Database"}, "values": {"bulk_modulus_in_GPa": 225, "shear_modulus_in_GPa": 145, "Young's_modulus_in_GPa": 358}, "notes_on_the_results": {"notes": ["Elastic constants in GPa (atoms relaxed under strains of about 1%): C₁₁ = 495, C₁₂ = 90.3, C₄₄ = 116.", "A polycrystal, by Hill's mean: bulk modulus 225 GPa, shear modulus 145 GPa, Young's modulus 358 GPa, Poisson's ratio 0.24.", "Held at the hybrid's lattice and not its own, and with its atoms relaxed, r²SCAN gives a bulk modulus of 225 GPa and a shear modulus of 140 GPa."]}, "run_times": {"this_calculation": ["r²SCAN relaxation in a fixed cell for the elastic constants, 3 runs (5 atoms, 250 k-points, 1 step): 3 to 4 s each on 4 vCPUs (AMD EPYC), summing to 11 s.", "r²SCAN0 relaxation in a fixed cell for the elastic constants, 2 runs (5 atoms, 5×5×5 k-mesh, 1 step): 12 to 21 s each on 16 vCPUs (AMD EPYC).", "r²SCAN single point for the elastic constants, 4 runs (5 atoms): from 2 s (5×5×5 k-mesh) to 2 s (250 k-points) on 4 vCPUs (AMD EPYC), summing to 8 s.", "Together these used 10 vCPU-minutes."]}}